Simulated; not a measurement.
{"formula": "Ta2Sb2S7", "space_group": "Imm2", "property": "point defect", "of": {"defect": "S vacancy", "site": ["S", "4d", 0, 0.3072, 0.1767]}, "method": {"name": "HSE06 supercell at one k-point, with the atoms held where r²SCAN+rVV10 left them after a search in PBEsol, and corrected for its size", "program": "VASP 6.6.1, with our DFT code for the band gap and the permittivities, and pydefect 0.10.1 for the correction", "known_error": "Seven anion vacancies' levels were 0.5 eV from measured ones on average."}, "notes": ["Charges from +2 to −2 were calculated, in a supercell of 55 atoms whose images lie 12.2 Å apart. There, at one mean-value k-point, away from Γ, VASP relaxed 13 defect structures with PBEsol, and then, with r²SCAN+rVV10, the best at each charge that the defect held. A relaxation stops, often at its first step in the second functional, once it is predicted to gain under 4 meV more in the first or 8 meV in the second, and that gain is counted. One that runs out of steps may have up to 50 meV left. The size correction (after Kumagai and Oba) uses a static permittivity of 10 to 81 by axis. Of three sites it is on the one that is lowest at a charge of 0, by 1.95 and 2.07 eV in PBEsol. Its other charges were started only there, and on another site its levels may differ. Of the four sites that S has, only three were calculated."], "caution": "Some of these results are doubtful; see the notes after them.", "structure": {"cell": {"a": 3.467, "b": 13.276, "c": 12.176}, "sites": [["Ta", "2a", 0, 0, 0], ["Ta", "2b", 0, 0.5, 0.2583], ["Sb", "4d", 0, 0.2009, 0.5314], ["S", "2a", 0, 0, 0.6011], ["S", "4d", 0, 0.1147, 0.8477], ["S", "4d", 0, 0.3072, 0.1767], ["S", "4d", 0, 0.3909, 0.5844]], "relaxed_in": "r²SCAN+rVV10", "starting_structure": "a calculated one from the Alexandria database"}, "values": {"host_band_gap_eV": 0.65, "stable_charges": [0], "transition_levels": []}, "ground_state": {"method": "r²SCAN+rVV10", "program": "our DFT code", "energy_above_hull_meV_per_atom": 108, "magnetic_order": "none"}, "notes_on_the_results": {"notes": ["VASP then ran HSE06 on two of the defect's structures and on the perfect cell, with the atoms held. Those are the states that were stable in r²SCAN or might become so, and the hybrid hasn't tested any other charge. The valence-band top is the perfect cell's highest level, moved by r²SCAN's step from its k-point to the true top, and the gap of 0.7 eV is HSE06's by our DFT code. These values leave out spin–orbit coupling, which narrows the ground state's gap by 0.02 eV.", "The defect is neutral at every Fermi level, with no level found in the gap. No positive state was found to be stable in the gap. No negative state was found to be stable in the gap (though the crossing (0/−2) lies only 0.03 eV inside the conduction band).", "Counting from the valence-band top, the study from r²SCAN+rVV10's energies, in the same gap, has (0/−2) unsettled at 0.65 eV.", "At a charge of 0, its 2 nearest Sb (at first 2.48 Å away) move about 0.15 Å inwards, its nearest Ta (at first 2.75 Å away) moves about 0.35 Å outwards, and its 2 nearest S (at first 2.90 Å away) move about 0.1 Å inwards.", "The remaining notes are on the crystal's structure and ground state.", "In r²SCAN+rVV10, a gap as narrow as this crystal's is often half the real one, or less."]}, "run_times": {"this_property": ["Our DFT code, r²SCAN single point, 2 runs (11 atoms): 8 s (48 k-points) and 16 s (135 k-points) on 4 vCPUs (AMD EPYC).", "Our DFT code, r²SCAN single point with band energies (11 atoms, 81 k-points, bands at 102 k-points): 15 s on 16 vCPUs (AMD EPYC).", "Our DFT code, r²SCAN single point with band energies, 2 runs (11 atoms, 81 k-points): 17 s (bands at 4 k-points) and 24 s (bands at 41 k-points) on 4 vCPUs.", "Our DFT code, HSE06 single point with band energies (11 atoms, 81 k-points, bands at 7 k-points): 3.1 min on 16 vCPUs (Intel Xeon).", "Our DFT code, HSE06 single point (11 atoms, 81 k-points): 1.7 min on 16 vCPUs (Intel Xeon).", "Our DFT code, r²SCAN DFPT Γ-point phonons, permittivity and Born charges with their ground state (11 atoms, 135 k-points, further k-points of its own for the field's response): 3.1 min on 16 vCPUs (Intel Xeon).", "Our DFT code, r²SCAN DFPT Γ-point phonons with their ground state (11 atoms, 640 k-points): 7.6 min on 16 vCPUs (Intel Xeon).", "pydefect, finite-size charge corrections, 12 runs: 1 to 3 s each on 4 vCPUs (AMD EPYC), summing to 28 s.", "Its runs, timed or not, include those on the perfect crystal, and the semilocal search for the defect's structures."]}}